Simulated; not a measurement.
{"material": "monolayer GaSe on NbSe₂", "family": "contacts to monolayer semiconductors", "design": {"channel": "GaSe", "contact": "NbSe2", "face": null}, "system": "monolayer GaSe on NbSe₂", "channel": "GaSe", "contact": "NbSe₂", "contact_structure": "2H", "contact_face": "(0001)", "method": "One unstrained sheet on a slab of the contact, relaxed in r²SCAN+rVV10 by our DFT code, with 0.1 eV of Gaussian smearing, from a structure that the learned potential PET-MAD had chosen and relaxed. The free sheet's HSE06 band edges, with spin–orbit shifts from r²SCAN in VASP, are placed by the electrostatic potential at the sheet's innermost atoms. The values are the cells' weighted mean.", "check_against_measurements": {"summary": "Against published spectra of 18 monolayers on clean conductors (such as those of Bruix et al.), hole barriers were 0.20 eV off (root mean square, and 0.64 at worst), and the change from one channel to another 0.13 eV off, while three monolayer transistors' electron barriers (Xing et al. and Liu et al.) were 0.16 to 0.63 eV under the calculated ones. The change from one contact to another is much less sure: in those spectra it was 0.23 eV off, no better than predicting no change (0.20), and in devices, mostly of thicker flakes that were calculated as one sheet, it was 0.34 eV off against 0.42, a gain that rests on one laboratory's series, with only 5 of 14 large calculated changes measured at half their size or more. One more measured contact gave no result, as its relaxation didn't settle. A later comparison, with one spectrum each of MoSSe, WSSe, PtTe₂, phosphorene, arsenene and PbI₂ (such as that of Sakano et al.), was worse: their hole barriers were 0.38 eV off (0.73 for phosphorene), and a change of channel 0.41 eV, against 0.73 for predicting none. Beyond those, only the dichalcogenides of Mo and W, PtSe₂, InSe and GaSe were compared. The other properties, the metallic compounds and most of the other contacts weren't.", "properties": {"electron barrier": {"bar": "missed, with an error of 0.23 eV in a change of contact in spectra, against 0.20 for predicting no change, though it met the bar in devices and, over all the spectra, for a change of channel", "least_change_taken_as_resolved": "0.45 eV"}, "hole barrier": {"bar": "missed, with an error of 0.23 eV in a change of contact in spectra, against 0.20 for predicting no change, though it met the bar in devices and, over all the spectra, for a change of channel", "least_change_taken_as_resolved": "0.45 eV"}}, "failed": {"a barrier's change between two contacts, against spectra": "an error in a change of 0.23 eV, against a bar of 0.40 and 0.20 for predicting no change, though it beat that against devices"}}, "limits": "This is an ideal, clean and static contact to an undoped sheet, unlike a metal that is evaporated straight onto one. The free sheet's edges are moved rigidly, which leaves out the contact's screening of the gap and the mixing of their states. Barriers read from transistors can be far lower. Only pure Fe, Co and Ni have spin, and no charge density wave is looked for, though a contact's free top layer can relax into one. The sheet can shift one thin slab's work function by up to about 0.3 eV.", "definitions": "The electron barrier is the sheet's conduction edge less the Fermi level, and the hole barrier the Fermi level less its valence edge. The spacing is between the two facing planes of atoms. The work of separation parts the two without letting either relax.", "free_sheet": {"structure": "GaSe type", "lattice_A": [3.75, 3.75], "ionisation_energy_eV": 6.312, "electron_affinity_eV": 3.324}, "values": {"electron_barrier_eV": 2.129, "hole_barrier_eV": 0.859, "work_function_of_slab_underside_eV": 5.792, "vacuum_level_change_on_adding_sheet_eV": -0.344, "rigid_work_of_separation_J_per_m2": 0.254, "spacing_between_outer_planes_A": 3.44}, "cells": [{"contact_thickness": "2 layers", "contact_strains": [-0.0071, -0.0071], "area_A2": 194.88, "weight": 0.848, "values": {"electron_barrier_eV": 2.105, "hole_barrier_eV": 0.883, "work_function_of_slab_underside_eV": 5.775, "vacuum_level_change_on_adding_sheet_eV": -0.351, "rigid_work_of_separation_J_per_m2": 0.256, "spacing_between_outer_planes_A": 3.44}, "largest_force_eV_per_A": 0.055, "structure_from_learned_potential": {"cell_A": [[15.001, 0.0, 0.0], [-7.5, 12.991, 0.0], [0.0, 0.0, 31.963]], "symbols": ["Ga", "Ga", "Se", "Se", "Ga", "Ga", "Se", "Se", "Ga", "Ga", "Se", "Se", "Ga", "Ga", "Se", "Se", "Ga", "Ga", "Se", "Se", "Ga", "Ga", "Se", "Se", "Ga", "Ga", "Se", "Se", "Ga", "Ga", "Se", "Se", "Ga", "Ga", "Se", "Se", "Ga", "Ga", "Se", "Se", "Ga", "Ga", "Se", "Se", "Ga", "Ga", "Se", "Se", "Ga", "Ga", "Se", "Se", "Ga", "Ga", "Se", "Se", "Ga", "Ga", "Se", "Se", "Ga", "Ga", "Se", "Se", "Se", "Se", "Se", "Se", "Se", "Se", "Se", "Se", "Se", "Se", "Se", "Se", "Se", "Se", "Se", "Se", "Se", "Se", "Se", "Nb", "Nb", "Nb", "Nb", "Nb", "Nb", "Nb", "Nb", "Nb", "Nb", "Nb", "Nb", "Nb", "Nb", "Nb", "Nb", "Nb", "Nb", "Nb", "Se", "Se", "Se", "Se", "Se", "Se", "Se", "Se", "Se", "Se", "Se", "Se", "Se", "Se", "Se", "Se", "Se", "Se", "Se", "Se", "Se", "Se", "Se", "Se", "Se", "Se", "Se", "Se", "Se", "Se", "Se", "Se", "Se", "Se", "Se", "Se", "Se", "Se", "Nb", "Nb", "Nb", "Nb", "Nb", "Nb", "Nb", "Nb", "Nb", "Nb", "Nb", "Nb", "Nb", "Nb", "Nb", "Nb", "Nb", "Nb", "Nb", "Se", "Se", "Se", "Se", "Se", "Se", "Se", "Se", "Se", "Se", "Se", "Se", "Se", "Se", "Se", "Se", "Se", "Se", "Se"], "positions_A": [[5.169, 8.386, 23.778], [5.17, 8.384, 21.332], [5.171, 10.563, 24.931], [5.178, 10.555, 20.194], [3.289, 11.646, 23.767], [3.287, 11.645, 21.32], [3.295, 13.81, 24.945], [3.291, 13.811, 20.171], [1.42, 14.896, 23.775], [1.419, 14.896, 21.328], [1.419, 17.059, 24.951], [1.423, 17.061, 20.167], [-0.448, 18.146, 23.769], [-0.448, 18.149, 21.322], [-0.451, 20.307, 24.951], [-0.46, 20.309, 20.155], [8.916, 8.399, 23.765], [8.912, 8.4, 21.314], [8.92, 10.559, 24.951], [8.928, 10.571, 20.166], [7.053, 11.648, 23.772], [7.054, 11.65, 21.327], [7.048, 13.815, 24.94], [7.038, 13.819, 20.173], [5.167, 14.896, 23.774], [5.165, 14.898, 21.328], [5.174, 17.06, 24.95], [5.169, 17.058, 20.164], [3.296, 18.136, 23.778], [3.295, 18.135, 21.332], [3.292, 20.308, 24.938], [3.291, 20.295, 20.174], [12.666, 8.401, 23.768], [12.662, 8.402, 21.324], [12.676, 10.565, 24.945], [12.658, 10.568, 20.171], [10.793, 11.646, 23.783], [10.792, 11.647, 21.339], [10.793, 13.815, 24.95], [10.797, 13.802, 20.169], [8.923, 14.896, 23.766], [8.923, 14.899, 21.316], [8.918, 17.058, 24.949], [8.924, 17.06, 20.154], [7.046, 18.135, 23.764], [7.046, 18.135, 21.316], [7.046, 20.306, 24.93], [7.052, 20.318, 20.191], [16.431, 8.402, 23.78], [16.432, 8.405, 21.335], [16.42, 10.568, 24.95], [16.422, 10.558, 20.156], [14.548, 11.644, 23.763], [14.548, 11.642, 21.312], [14.547, 13.807, 24.943], [14.554, 13.814, 20.166], [12.67, 14.884, 23.771], [12.67, 14.882, 21.326], [12.672, 17.06, 24.928], [12.663, 17.059, 20.199], [10.786, 18.148, 23.776], [10.781, 18.149, 21.331], [10.796, 20.307, 24.963], [10.794, 20.308, 20.165], [-4.343, 11.618, 16.776], [-3.94, 8.212, 16.748], [-1.175, 10.247, 16.763], [1.578, 12.307, 16.773], [-0.8, 6.824, 16.738], [1.974, 8.879, 16.777], [4.729, 10.945, 16.738], [-0.4, 3.409, 16.774], [2.369, 5.466, 16.77], [5.128, 7.514, 16.775], [7.888, 9.562, 16.771], [0.004, -0.018, 16.751], [2.761, 2.051, 16.763], [5.532, 4.096, 16.73], [8.293, 6.141, 16.776], [5.904, 0.68, 16.756], [8.68, 2.722, 16.763], [11.439, 4.784, 16.766], [11.851, 1.367, 16.757], [-3.156, 10.04, 15.082], [-2.776, 6.596, 15.072], [0.014, 8.665, 15.082], [2.747, 10.706, 15.084], [0.399, 5.225, 15.084], [3.158, 7.292, 15.091], [5.924, 9.327, 15.086], [0.79, 1.826, 15.086], [3.536, 3.873, 15.078], [6.327, 5.94, 15.082], [9.07, 7.969, 15.091], [-6.308, 11.386, 15.084], [3.938, 0.444, 15.082], [6.72, 2.493, 15.071], [9.475, 4.555, 15.086], [-0.392, 12.075, 15.088], [9.865, 1.136, 15.086], [12.634, 3.191, 15.085], [5.53, 12.77, 15.07], [-4.344, 11.619, 13.406], [-3.952, 8.208, 13.418], [-1.18, 10.254, 13.415], [1.578, 12.305, 13.415], [-0.787, 6.832, 13.418], [1.979, 8.882, 13.411], [4.734, 10.933, 13.42], [-0.396, 3.413, 13.413], [2.367, 5.473, 13.413], [5.128, 7.517, 13.413], [7.895, 9.566, 13.417], [0.008, -0.004, 13.413], [2.762, 2.046, 13.412], [5.527, 4.104, 13.419], [8.294, 6.15, 13.413], [5.918, 0.673, 13.413], [8.69, 2.732, 13.41], [11.444, 4.777, 13.408], [11.84, 1.369, 13.412], [-2.369, 11.852, 10.346], [-1.974, 8.433, 10.346], [0.79, 10.484, 10.346], [3.553, 12.535, 10.346], [1.184, 7.065, 10.346], [3.948, 9.117, 10.346], [6.711, 11.168, 10.346], [1.579, 3.647, 10.346], [4.342, 5.698, 10.346], [7.106, 7.749, 10.346], [-5.132, 9.8, 10.346], [1.974, 0.228, 10.346], [4.737, 2.279, 10.346], [7.5, 4.33, 10.346], [10.264, 6.382, 10.346], [7.895, 0.912, 10.346], [10.659, 2.963, 10.346], [-1.579, 5.014, 10.346], [13.817, 1.595, 10.346], [-3.158, 10.028, 8.681], [-2.763, 6.61, 8.681], [0.0, 8.661, 8.681], [2.763, 10.712, 8.681], [0.395, 5.242, 8.681], [3.158, 7.293, 8.681], [5.921, 9.345, 8.681], [0.79, 1.823, 8.681], [3.553, 3.875, 8.681], [6.316, 5.926, 8.681], [9.08, 7.977, 8.681], [-6.316, 11.396, 8.681], [3.948, 0.456, 8.681], [6.711, 2.507, 8.681], [9.474, 4.558, 8.681], [-0.395, 12.08, 8.681], [9.869, 1.14, 8.681], [12.632, 3.191, 8.681], [5.527, 12.763, 8.681], [-2.369, 11.852, 7.0], [-1.974, 8.433, 7.0], [0.79, 10.484, 7.0], [3.553, 12.535, 7.0], [1.184, 7.065, 7.0], [3.948, 9.117, 7.0], [6.711, 11.168, 7.0], [1.579, 3.647, 7.0], [4.342, 5.698, 7.0], [7.106, 7.749, 7.0], [-5.132, 9.8, 7.0], [1.974, 0.228, 7.0], [4.737, 2.279, 7.0], [7.5, 4.33, 7.0], [10.264, 6.382, 7.0], [7.895, 0.912, 7.0], [10.659, 2.963, 7.0], [-1.579, 5.014, 7.0], [13.817, 1.595, 7.0]]}, "structure_after_dft": {"cell_A": [[15.001, 0.0, 0.0], [-7.5, 12.991, 0.0], [0.0, 0.0, 31.963]], "symbols": ["Ga", "Ga", "Se", "Se", "Ga", "Ga", "Se", "Se", "Ga", "Ga", "Se", "Se", "Ga", "Ga", "Se", "Se", "Ga", "Ga", "Se", "Se", "Ga", "Ga", "Se", "Se", "Ga", "Ga", "Se", "Se", "Ga", "Ga", "Se", "Se", "Ga", "Ga", "Se", "Se", "Ga", "Ga", "Se", "Se", "Ga", "Ga", "Se", "Se", "Ga", "Ga", "Se", "Se", "Ga", "Ga", "Se", "Se", "Ga", "Ga", "Se", "Se", "Ga", "Ga", "Se", "Se", "Ga", "Ga", "Se", "Se", "Se", "Se", "Se", "Se", "Se", "Se", "Se", "Se", "Se", "Se", "Se", "Se", "Se", "Se", "Se", "Se", "Se", "Se", "Se", "Nb", "Nb", "Nb", "Nb", "Nb", "Nb", "Nb", "Nb", "Nb", "Nb", "Nb", "Nb", "Nb", "Nb", "Nb", "Nb", "Nb", "Nb", "Nb", "Se", "Se", "Se", "Se", "Se", "Se", "Se", "Se", "Se", "Se", "Se", "Se", "Se", "Se", "Se", "Se", "Se", "Se", "Se", "Se", "Se", "Se", "Se", "Se", "Se", "Se", "Se", "Se", "Se", "Se", "Se", "Se", "Se", "Se", "Se", "Se", "Se", "Se", "Nb", "Nb", "Nb", "Nb", "Nb", "Nb", "Nb", "Nb", "Nb", "Nb", "Nb", "Nb", "Nb", "Nb", "Nb", "Nb", "Nb", "Nb", "Nb", "Se", "Se", "Se", "Se", "Se", "Se", "Se", "Se", "Se", "Se", "Se", "Se", "Se", "Se", "Se", "Se", "Se", "Se", "Se"], "positions_A": [[5.169, 8.39, 23.768], [5.168, 8.387, 21.336], [5.17, 10.562, 24.917], [5.176, 10.558, 20.197], [3.29, 11.646, 23.766], [3.287, 11.645, 21.333], [3.293, 13.809, 24.93], [3.288, 13.81, 20.178], [1.421, 14.898, 23.772], [1.422, 14.901, 21.34], [1.418, 17.062, 24.933], [1.424, 17.064, 20.174], [-0.45, 18.148, 23.764], [-0.448, 18.151, 21.331], [-0.454, 20.308, 24.931], [-0.458, 20.312, 20.161], [8.916, 8.4, 23.762], [8.916, 8.401, 21.326], [8.919, 10.56, 24.934], [8.928, 10.572, 20.175], [7.051, 11.648, 23.769], [7.053, 11.649, 21.338], [7.046, 13.815, 24.923], [7.038, 13.82, 20.186], [5.165, 14.896, 23.771], [5.162, 14.897, 21.34], [5.173, 17.06, 24.934], [5.171, 17.057, 20.173], [3.297, 18.137, 23.773], [3.298, 18.136, 21.342], [3.291, 20.308, 24.924], [3.294, 20.296, 20.184], [12.666, 8.402, 23.769], [12.664, 8.403, 21.338], [12.673, 10.565, 24.931], [12.658, 10.568, 20.179], [10.794, 11.647, 23.779], [10.794, 11.648, 21.35], [10.794, 13.814, 24.934], [10.799, 13.801, 20.174], [8.924, 14.896, 23.764], [8.926, 14.897, 21.329], [8.92, 17.057, 24.931], [8.923, 17.057, 20.162], [7.047, 18.136, 23.765], [7.048, 18.134, 21.331], [7.046, 20.306, 24.917], [7.051, 20.314, 20.2], [16.429, 8.402, 23.772], [16.432, 8.404, 21.342], [16.419, 10.566, 24.932], [16.419, 10.559, 20.166], [14.546, 11.644, 23.763], [14.546, 11.644, 21.328], [14.547, 13.809, 24.926], [14.556, 13.815, 20.178], [12.67, 14.887, 23.768], [12.671, 14.884, 21.337], [12.67, 17.061, 24.912], [12.665, 17.059, 20.201], [10.787, 18.148, 23.768], [10.784, 18.149, 21.336], [10.796, 20.306, 24.939], [10.793, 20.308, 20.164], [-4.352, 11.625, 16.777], [-3.941, 8.21, 16.695], [-1.19, 10.258, 16.734], [1.572, 12.307, 16.792], [-0.78, 6.846, 16.685], [1.988, 8.885, 16.759], [4.734, 10.941, 16.669], [-0.396, 3.417, 16.809], [2.362, 5.488, 16.754], [5.117, 7.522, 16.759], [7.902, 9.578, 16.77], [0.021, -0.008, 16.719], [2.761, 2.036, 16.735], [5.528, 4.101, 16.659], [8.301, 6.145, 16.773], [5.901, 0.674, 16.741], [8.699, 2.738, 16.741], [11.442, 4.762, 16.741], [11.823, 1.384, 16.714], [-3.19, 10.072, 15.064], [-2.764, 6.558, 15.06], [0.04, 8.736, 15.062], [2.698, 10.728, 15.066], [0.396, 5.162, 15.069], [3.149, 7.289, 15.069], [6.002, 9.278, 15.066], [0.753, 1.898, 15.071], [3.463, 3.865, 15.065], [6.358, 6.008, 15.068], [9.005, 7.964, 15.072], [-6.298, 11.384, 15.066], [3.953, 0.411, 15.067], [6.754, 2.447, 15.061], [9.473, 4.588, 15.066], [-0.355, 12.089, 15.072], [9.795, 1.084, 15.066], [12.712, 3.189, 15.066], [5.548, 12.815, 15.06], [-4.354, 11.626, 13.369], [-3.949, 8.203, 13.431], [-1.196, 10.265, 13.401], [1.568, 12.302, 13.358], [-0.774, 6.846, 13.43], [1.991, 8.886, 13.384], [4.737, 10.935, 13.445], [-0.392, 3.418, 13.343], [2.359, 5.486, 13.392], [5.116, 7.521, 13.388], [7.908, 9.578, 13.374], [0.021, 0.001, 13.409], [2.759, 2.03, 13.406], [5.524, 4.102, 13.452], [8.298, 6.15, 13.376], [5.91, 0.67, 13.395], [8.702, 2.744, 13.395], [11.445, 4.756, 13.395], [11.816, 1.382, 13.415], [-2.369, 11.852, 10.357], [-1.974, 8.433, 10.357], [0.79, 10.484, 10.357], [3.553, 12.535, 10.357], [1.184, 7.065, 10.357], [3.948, 9.117, 10.357], [6.711, 11.168, 10.357], [1.579, 3.647, 10.357], [4.342, 5.698, 10.357], [7.106, 7.749, 10.357], [-5.132, 9.8, 10.357], [1.974, 0.228, 10.357], [4.737, 2.279, 10.357], [7.5, 4.33, 10.357], [10.264, 6.382, 10.357], [7.895, 0.912, 10.357], [10.659, 2.963, 10.357], [-1.579, 5.014, 10.357], [13.817, 1.595, 10.357], [-3.158, 10.028, 8.695], [-2.763, 6.61, 8.695], [0.0, 8.661, 8.695], [2.763, 10.712, 8.695], [0.395, 5.242, 8.695], [3.158, 7.293, 8.695], [5.921, 9.345, 8.695], [0.79, 1.823, 8.695], [3.553, 3.875, 8.695], [6.316, 5.926, 8.695], [9.08, 7.977, 8.695], [-6.316, 11.396, 8.695], [3.948, 0.456, 8.695], [6.711, 2.507, 8.695], [9.474, 4.558, 8.695], [-0.395, 12.08, 8.695], [9.869, 1.14, 8.695], [12.632, 3.191, 8.695], [5.527, 12.763, 8.695], [-2.369, 11.852, 7.015], [-1.974, 8.433, 7.015], [0.79, 10.484, 7.015], [3.553, 12.535, 7.015], [1.184, 7.065, 7.015], [3.948, 9.117, 7.015], [6.711, 11.168, 7.015], [1.579, 3.647, 7.015], [4.342, 5.698, 7.015], [7.106, 7.749, 7.015], [-5.132, 9.8, 7.015], [1.974, 0.228, 7.015], [4.737, 2.279, 7.015], [7.5, 4.33, 7.015], [10.264, 6.382, 7.015], [7.895, 0.912, 7.015], [10.659, 2.963, 7.015], [-1.579, 5.014, 7.015], [13.817, 1.595, 7.015]]}}, {"contact_thickness": "2 layers", "contact_strains": [0.0395, 0.0395], "area_A2": 146.16, "weight": 0.152, "values": {"electron_barrier_eV": 2.264, "hole_barrier_eV": 0.724, "work_function_of_slab_underside_eV": 5.888, "vacuum_level_change_on_adding_sheet_eV": -0.304, "rigid_work_of_separation_J_per_m2": 0.24, "spacing_between_outer_planes_A": 3.442}, "largest_force_eV_per_A": 0.028, "structure_from_learned_potential": {"cell_A": [[-0.0, 12.991, 0.0], [-11.251, -6.496, 0.0], [0.0, 0.0, 31.663]], "symbols": ["Ga", "Ga", "Se", "Se", "Ga", "Ga", "Se", "Se", "Ga", "Ga", "Se", "Se", "Ga", "Ga", "Se", "Se", "Ga", "Ga", "Se", "Se", "Ga", "Ga", "Se", "Se", "Ga", "Ga", "Se", "Se", "Ga", "Ga", "Se", "Se", "Ga", "Ga", "Se", "Se", "Ga", "Ga", "Se", "Se", "Ga", "Ga", "Se", "Se", "Ga", "Ga", "Se", "Se", "Se", "Se", "Se", "Se", "Se", "Se", "Se", "Se", "Se", "Se", "Se", "Se", "Se", "Nb", "Nb", "Nb", "Nb", "Nb", "Nb", "Nb", "Nb", "Nb", "Nb", "Nb", "Nb", "Nb", "Se", "Se", "Se", "Se", "Se", "Se", "Se", "Se", "Se", "Se", "Se", "Se", "Se", "Se", "Se", "Se", "Se", "Se", "Se", "Se", "Se", "Se", "Se", "Se", "Se", "Se", "Nb", "Nb", "Nb", "Nb", "Nb", "Nb", "Nb", "Nb", "Nb", "Nb", "Nb", "Nb", "Nb", "Se", "Se", "Se", "Se", "Se", "Se", "Se", "Se", "Se", "Se", "Se", "Se", "Se"], "positions_A": [[-13.711, 2.282, 23.486], [-13.702, 2.283, 21.043], [-13.711, 4.449, 24.659], [-13.713, 4.464, 19.914], [-9.962, 2.286, 23.482], [-9.964, 2.29, 21.036], [-9.962, 4.448, 24.661], [-9.962, 4.461, 19.884], [-11.836, 5.534, 23.489], [-11.83, 5.547, 21.046], [-11.84, 7.704, 24.65], [-11.844, 7.702, 19.871], [-13.716, 8.781, 23.471], [-13.717, 8.785, 21.024], [-13.709, 10.947, 24.642], [-13.719, 10.947, 19.857], [-8.088, 5.529, 23.487], [-8.084, 5.53, 21.041], [-8.095, 7.696, 24.659], [-8.078, 7.688, 19.88], [-9.964, 8.776, 23.472], [-9.961, 8.778, 21.023], [-9.97, 10.944, 24.641], [-9.961, 10.938, 19.86], [-11.839, 12.027, 23.459], [-11.84, 12.028, 21.009], [-11.835, 14.186, 24.649], [-11.83, 14.205, 19.87], [-4.342, 5.528, 23.479], [-4.337, 5.521, 21.033], [-4.335, 7.693, 24.657], [-4.325, 7.695, 19.898], [-6.215, 8.773, 23.494], [-6.211, 8.765, 21.053], [-6.22, 10.944, 24.66], [-6.214, 10.931, 19.91], [-8.092, 12.027, 23.48], [-8.102, 12.026, 21.036], [-8.091, 14.191, 24.657], [-8.096, 14.191, 19.88], [-4.342, 12.028, 23.498], [-4.348, 12.031, 21.058], [-4.337, 14.2, 24.655], [-4.358, 14.191, 19.897], [-6.219, 15.278, 23.487], [-6.228, 15.28, 21.042], [-6.212, 17.442, 24.663], [-6.216, 17.438, 19.874], [0.0, -0.012, 16.486], [-0.863, 3.501, 16.495], [-3.44, 0.996, 16.464], [-6.045, -1.473, 16.45], [-8.658, -3.973, 16.488], [-1.752, 6.998, 16.486], [-4.33, 4.505, 16.496], [-6.904, 2.01, 16.493], [-9.513, -0.484, 16.493], [-2.609, 10.485, 16.446], [-5.216, 8.017, 16.469], [-7.795, 5.508, 16.506], [-10.394, 2.993, 16.498], [-1.425, 1.501, 14.863], [-2.312, 4.997, 14.875], [-4.897, 2.51, 14.867], [-7.501, 0.024, 14.859], [-10.098, -2.486, 14.874], [-3.184, 8.484, 14.848], [-5.779, 5.998, 14.874], [-8.364, 3.503, 14.887], [-10.964, 1.001, 14.876], [-4.03, -0.988, 14.833], [-6.647, -3.485, 14.851], [-9.231, 6.999, 14.877], [-0.567, 10.986, 14.86], [0.008, -0.003, 13.256], [-0.865, 3.504, 13.261], [-3.451, 1.014, 13.246], [-6.066, -1.487, 13.241], [-8.668, -3.994, 13.258], [-1.731, 6.988, 13.257], [-4.331, 4.504, 13.261], [-6.923, 2.016, 13.26], [-9.525, -0.492, 13.26], [-2.592, 10.485, 13.24], [-5.21, 7.991, 13.249], [-7.796, 5.495, 13.268], [-10.378, 2.992, 13.263], [-2.019, -0.5, 10.223], [-2.885, 2.998, 10.223], [-5.481, 0.5, 10.223], [-8.077, -1.999, 10.223], [-10.674, -4.497, 10.223], [-3.75, 6.496, 10.223], [-6.347, 3.997, 10.223], [-8.943, 1.499, 10.223], [-0.288, 5.496, 10.223], [-4.616, 9.993, 10.223], [-7.212, 7.495, 10.223], [-9.808, 4.997, 10.223], [-1.154, 8.994, 10.223], [-1.442, 1.499, 8.62], [-2.308, 4.997, 8.62], [-4.904, 2.498, 8.62], [-7.5, 0.0, 8.62], [-10.097, -2.498, 8.62], [-3.173, 8.494, 8.62], [-5.77, 5.996, 8.62], [-8.366, 3.498, 8.62], [-10.962, 0.999, 8.62], [-4.039, -0.999, 8.62], [-6.635, -3.498, 8.62], [-9.231, 6.995, 8.62], [-0.577, 10.993, 8.62], [-2.019, -0.5, 7.0], [-2.885, 2.998, 7.0], [-5.481, 0.5, 7.0], [-8.077, -1.999, 7.0], [-10.674, -4.497, 7.0], [-3.75, 6.496, 7.0], [-6.347, 3.997, 7.0], [-8.943, 1.499, 7.0], [-0.288, 5.496, 7.0], [-4.616, 9.993, 7.0], [-7.212, 7.495, 7.0], [-9.808, 4.997, 7.0], [-1.154, 8.994, 7.0]]}, "structure_after_dft": {"cell_A": [[-0.0, 12.991, 0.0], [-11.251, -6.496, 0.0], [0.0, 0.0, 31.663]], "symbols": ["Ga", "Ga", "Se", "Se", "Ga", "Ga", "Se", "Se", "Ga", "Ga", "Se", "Se", "Ga", "Ga", "Se", "Se", "Ga", "Ga", "Se", "Se", "Ga", "Ga", "Se", "Se", "Ga", "Ga", "Se", "Se", "Ga", "Ga", "Se", "Se", "Ga", "Ga", "Se", "Se", "Ga", "Ga", "Se", "Se", "Ga", "Ga", "Se", "Se", "Ga", "Ga", "Se", "Se", "Se", "Se", "Se", "Se", "Se", "Se", "Se", "Se", "Se", "Se", "Se", "Se", "Se", "Nb", "Nb", "Nb", "Nb", "Nb", "Nb", "Nb", "Nb", "Nb", "Nb", "Nb", "Nb", "Nb", "Se", "Se", "Se", "Se", "Se", "Se", "Se", "Se", "Se", "Se", "Se", "Se", "Se", "Se", "Se", "Se", "Se", "Se", "Se", "Se", "Se", "Se", "Se", "Se", "Se", "Se", "Nb", "Nb", "Nb", "Nb", "Nb", "Nb", "Nb", "Nb", "Nb", "Nb", "Nb", "Nb", "Nb", "Se", "Se", "Se", "Se", "Se", "Se", "Se", "Se", "Se", "Se", "Se", "Se", "Se"], "positions_A": [[-13.708, 2.282, 23.515], [-13.702, 2.281, 21.085], [-13.709, 4.451, 24.669], [-13.714, 4.461, 19.951], [-9.962, 2.288, 23.502], [-9.962, 2.292, 21.068], [-9.961, 4.449, 24.67], [-9.963, 4.459, 19.904], [-11.832, 5.537, 23.511], [-11.827, 5.545, 21.08], [-11.841, 7.704, 24.663], [-11.847, 7.703, 19.907], [-13.717, 8.783, 23.5], [-13.72, 8.786, 21.067], [-13.711, 10.948, 24.658], [-13.718, 10.947, 19.896], [-8.088, 5.528, 23.504], [-8.085, 5.526, 21.07], [-8.095, 7.692, 24.668], [-8.081, 7.687, 19.909], [-9.963, 8.776, 23.496], [-9.962, 8.776, 21.062], [-9.97, 10.941, 24.657], [-9.964, 10.936, 19.897], [-11.839, 12.027, 23.49], [-11.838, 12.027, 21.054], [-11.831, 14.187, 24.663], [-11.831, 14.202, 19.907], [-4.341, 5.526, 23.502], [-4.34, 5.52, 21.068], [-4.335, 7.69, 24.668], [-4.325, 7.694, 19.929], [-6.215, 8.77, 23.516], [-6.212, 8.762, 21.086], [-6.222, 10.94, 24.668], [-6.214, 10.93, 19.944], [-8.095, 12.027, 23.505], [-8.102, 12.024, 21.072], [-8.093, 14.19, 24.667], [-8.097, 14.187, 19.908], [-4.343, 12.03, 23.524], [-4.347, 12.032, 21.097], [-4.342, 14.202, 24.668], [-4.357, 14.191, 19.93], [-6.222, 15.279, 23.507], [-6.23, 15.279, 21.075], [-6.214, 17.441, 24.67], [-6.217, 17.436, 19.9], [-0.015, -0.028, 16.466], [-0.858, 3.494, 16.536], [-3.428, 0.987, 16.449], [-6.051, -1.479, 16.428], [-8.671, -3.963, 16.489], [-1.754, 6.981, 16.478], [-4.31, 4.524, 16.488], [-6.877, 1.998, 16.474], [-9.514, -0.507, 16.497], [-2.609, 10.475, 16.435], [-5.216, 8.016, 16.446], [-7.816, 5.504, 16.483], [-10.392, 2.958, 16.476], [-1.403, 1.577, 14.85], [-2.248, 4.947, 14.857], [-4.858, 2.535, 14.856], [-7.555, 0.015, 14.845], [-10.157, -2.493, 14.855], [-3.155, 8.459, 14.83], [-5.774, 5.977, 14.862], [-8.362, 3.48, 14.875], [-10.968, 0.936, 14.857], [-4.029, -0.99, 14.819], [-6.685, -3.501, 14.834], [-9.249, 7.048, 14.866], [-0.564, 10.973, 14.844], [-0.009, -0.014, 13.246], [-0.86, 3.498, 13.188], [-3.44, 1.008, 13.229], [-6.066, -1.489, 13.224], [-8.679, -3.982, 13.223], [-1.735, 6.978, 13.225], [-4.314, 4.525, 13.24], [-6.891, 2.006, 13.25], [-9.52, -0.512, 13.219], [-2.595, 10.482, 13.214], [-5.208, 7.997, 13.235], [-7.815, 5.498, 13.266], [-10.377, 2.965, 13.25], [-2.019, -0.5, 10.213], [-2.885, 2.998, 10.213], [-5.481, 0.5, 10.213], [-8.077, -1.999, 10.213], [-10.674, -4.497, 10.213], [-3.75, 6.496, 10.213], [-6.347, 3.997, 10.213], [-8.943, 1.499, 10.213], [-0.288, 5.496, 10.213], [-4.616, 9.993, 10.213], [-7.212, 7.495, 10.213], [-9.808, 4.997, 10.213], [-1.154, 8.994, 10.213], [-1.442, 1.499, 8.602], [-2.308, 4.997, 8.602], [-4.904, 2.498, 8.602], [-7.5, 0.0, 8.602], [-10.097, -2.498, 8.602], [-3.173, 8.494, 8.602], [-5.77, 5.996, 8.602], [-8.366, 3.498, 8.602], [-10.962, 0.999, 8.602], [-4.039, -0.999, 8.602], [-6.635, -3.498, 8.602], [-9.231, 6.995, 8.602], [-0.577, 10.993, 8.602], [-2.019, -0.5, 6.972], [-2.885, 2.998, 6.972], [-5.481, 0.5, 6.972], [-8.077, -1.999, 6.972], [-10.674, -4.497, 6.972], [-3.75, 6.496, 6.972], [-6.347, 3.997, 6.972], [-8.943, 1.499, 6.972], [-0.288, 5.496, 6.972], [-4.616, 9.993, 6.972], [-7.212, 7.495, 6.972], [-9.808, 4.997, 6.972], [-1.154, 8.994, 6.972]]}}], "notes_on_the_results": {"notes": ["in the first cell, the contact's top layer has distorted, by up to 0.10 Å, as in a charge density wave that fits this cell or by the sheet's pull, while the slab's bottom was held flat, so the barriers and the step in the vacuum level include any change that this makes in the contact", "in the second cell, the contact's top layer has distorted, by up to 0.09 Å, as in a charge density wave that fits this cell or by the sheet's pull, while the slab's bottom was held flat, so the barriers and the step in the vacuum level include any change that this makes in the contact"]}, "run_times": ["starting structure from the learned potential PET-MAD, 2 runs (126 to 178 atoms): 39 to 59 s each on 16 vCPUs (AMD EPYC, Intel Xeon).", "r²SCAN+rVV10 relaxation in our DFT code, 2 runs (126 to 178 atoms): 2,491 to 5,798 s each on 60 vCPUs (AMD EPYC).", "r²SCAN+rVV10 single point in our DFT code, 2 runs (126 to 178 atoms): 204 to 254 s each on 60 vCPUs (AMD EPYC).", "r²SCAN+rVV10 single points on the whole and its two parts in our DFT code, 2 runs (126 to 178 atoms): 299 to 481 s each on 60 vCPUs (AMD EPYC)."]}